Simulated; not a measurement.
{"formula": "AmMo2O7F", "space_group": "P2/c", "property": "electric field gradients and quadrupole couplings", "method": {"name": "r²SCAN", "program": "dft", "known_error": "In our tests on 74 crystals, none a known magnet or with a U, 83 quadrupole couplings lay typically 10% from the measured ones, but small ones can be far off, and in four salts with nearly degenerate d orbitals Fe's Mössbauer splittings were mostly 1.6 to 3 times too large."}, "notes": ["The gradients are for atoms at rest. Vzz is the tensor's principal value of largest size. A coupling is the size of eQVzz/h, for the isotope's tabulated quadrupole moment Q (Stone, IAEA, INDC(NDS)-0833, 2021). A site's number counts its element's sites in the structure's order.", "Spin–orbit coupling is left out, which can move the gradients at and beside Am. In our tests it moved some heavy elements' by next to nothing, and Bi's in Bi₂Se₃ by over half.", "The gradients are those of the magnetic state, whose order, uneven filling of the orbitals or slight distortion can give a site a gradient or an asymmetry that the structure's symmetry forbids. Where it makes a site's atoms differ, the largest is given. An NQR line leaves out the hyperfine field of that order, which would split it.", "The remaining notes are on the crystal's structure and ground state.", "Nearly all the compounds of Am from which the hull is built are copies of like elements' compounds, so a missing competing phase is likelier than usual.", "A partly filled 5f shell has several states in r²SCAN, and a calculation can end in one that is up to 0.1 eV per atom above the lowest, with another gap and another ranking of the magnetic orders. In our tests against measurement, r²SCAN bound trivalent americium too weakly, by about 0.8 eV for each Am atom, and tetravalent by 0.4. So it can make americium divalent where it really isn't.", "The ground state's moments on americium are the spins alone, without the orbital moments that spin–orbit coupling brings. In trivalent americium, the usual kind, the orbital moment cancels the spin, so americium may really have no moment.", "r²SCAN puts the filled 5f levels of americium too high and the empty ones too low, so the real gap may be much wider than r²SCAN's, as it was by 1.5 to 2 eV in our tests of three dioxides.", "r²SCAN can choose the wrong magnetic order, or give one to a crystal that really has none."], "caution": "Some of these results are doubtful; see the notes after them.", "structure": {"cell": {"a": 4.43, "b": 6.741, "c": 11.436, "beta": 90.67}, "sites": [["Am", "2e", 0, 0.1919, 0.25], ["Mo", "4g", 0.1053, 0.3393, 0.5957], ["O", "2e", 0, 0.5585, 0.25], ["O", "4g", 0.0024, 0.3538, 0.4365], ["O", "4g", 0.021, 0.0922, 0.6267], ["O", "4g", 0.4887, 0.3505, 0.5992], ["F", "2f", 0.5, 0.1951, 0.25]], "relaxed_in": "r²SCAN", "starting_structure": "a guess, made by putting other elements into another crystal's structure, with its cell estimated from like compounds, by learned potentials and a fit to DFT's volumes"}, "values": {"sites": {"Am": {"Vzz_1e21_V_per_m2": null}, "Mo": {"Vzz_1e21_V_per_m2": 12.5, "asymmetry": 0.52, "isotope": "95Mo", "quadrupole_coupling_size_MHz": 6.67, "highest_NQR_line_MHz": 1.91}, "O1": {"Vzz_1e21_V_per_m2": 6.9, "asymmetry": 0.21, "Vzz_axis": "at 21° to its shortest bond (to Mo)", "isotope": "17O", "quadrupole_coupling_size_MHz": 4.27, "highest_NQR_line_MHz": 1.27}, "O2": {"Vzz_1e21_V_per_m2": -3.63, "asymmetry": 0.64, "Vzz_axis": "at 87° to its shortest bond (to Mo)", "isotope": "17O", "quadrupole_coupling_size_MHz": 2.25, "highest_NQR_line_MHz": 0.632}, "O3": {"Vzz_1e21_V_per_m2": -3.21, "asymmetry": 0.86, "Vzz_axis": "along a", "isotope": "17O", "quadrupole_coupling_size_MHz": 1.99, "highest_NQR_line_MHz": 0.537}, "O4": {"Vzz_1e21_V_per_m2": -1.94, "asymmetry": 0.35, "Vzz_axis": "at 79° to its shortest bond (to Mo)", "isotope": "17O", "quadrupole_coupling_size_MHz": 1.2, "highest_NQR_line_MHz": 0.352}, "F": {"Vzz_1e21_V_per_m2": 5.85, "asymmetry": 0.0}}}, "ground_state": {"method": "r²SCAN", "program": "dft", "energy_above_hull_meV_per_atom": 19, "magnetic_order": "antiferromagnetic"}, "notes_on_the_results": {"notes": ["In 10²¹ V/m², Vzz comes out as +28.7 (asymmetry 0.28) at Am. That isn't given as a value, since the f shell may be partly filled, and this calculation can't be relied on for which of its orbitals are filled.", "By Löwdin's projections, O1's p orbital along the axis of Vzz holds 1.52 electrons, and the two across it 1.70 each on average; O2's p orbital along the axis of Vzz holds 1.71 electrons, and the two across it 1.60 each on average; O3's p orbital along the axis of Vzz holds 1.64 electrons, and the two across it 1.54 each on average. These counts move charge from anions to cations, so they compare only between sites with like neighbours, and to about 0.03 electron. In our tests an imbalance of under 0.2 electron followed the gradient poorly.", "Where the asymmetry is near 1, Vzz's sign and axis say little.", "The remaining notes are on the crystal's structure and ground state.", "The ground state's band edges weren't searched for again with spin–orbit coupling, so its gap with that may be too wide."]}, "run_times": {"this_property": ["r²SCAN single point with electric field gradients (44 atoms, 72 k-points, spin-polarised): 5.4 min on 16 vCPUs (Intel Xeon).", "r²SCAN single point (44 atoms, 72 k-points, spin-polarised): 6.0 min on 16 vCPUs (Intel Xeon).", "Together these used 3.1 vCPU-hours."]}}